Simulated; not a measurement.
{"formula": "Sc3Co2Cd", "space_group": "P4/mmm", "property": "magnetocrystalline anisotropy and orbital moments", "method": {"name": "r²SCAN with spin–orbit coupling, in the projected form, by second variation, summed by tetrahedra", "program": "dft", "known_error": "On 20 ferromagnetic metals in our tests, given their measured structures and orders, it had the measured easy direction for 16 and the anisotropy constant within a factor of two for 10, but another order can reverse its sign. r²SCAN has no unique form for spins that can tilt. On 60 random magnets with small cells, in the DFT code but with smearing, older PAW data and coarser k-meshes, the spin–orbit part in its multicollinear form, which we trust less, differed from the projected form's by a median of 21%, and had the other sign for 6. In the projected form, second variation came within 10% of self-consistent runs for 56 of the 58 of those that had both."}, "notes": ["The anisotropy is for 0 K, and includes the dipolar energy. We haven't tested the orbital moments against measurements.", "An element's sites are numbered as they come in the structure.", "The remaining notes are on the crystal's structure and ground state.", "r²SCAN can give a metal moments that are too large, or that the real one lacks, and can choose the wrong order."], "structure": {"cell": {"a": 3.2, "c": 10.381}, "sites": [["Sc", "1a", 0, 0, 0], ["Sc", "2g", 0, 0, 0.296], ["Co", "2h", 0.5, 0.5, 0.1549], ["Cd", "1d", 0.5, 0.5, 0.5]], "relaxed_in": "r²SCAN", "starting_structure": "a calculated one, made by putting other elements into a structure from the Materials Project or the Crystallography Open Database and relaxing it with the learned potential PET-OMat"}, "values": {"anisotropy_constant_MJ_per_m3": -0.067, "anisotropy_energy_meV_per_magnetic_atom": -0.022, "easy_plane_at_right_angles_to": "c", "direction_is_clear_of_the_k_point_error": true, "orbital_moments_μB": {"spins along c": {"Sc1": -0.01, "Sc2": -0.005, "Co": 0.046}, "spins along a": {"Sc1": -0.009, "Sc2": -0.005, "Co": 0.047}}}, "ground_state": {"method": "r²SCAN", "program": "dft", "energy_above_hull_meV_per_atom": 0, "magnetic_order": "antiferromagnetic"}, "notes_on_the_results": {"notes": ["In the calculated order, spins are parallel out to 6.40 Å, and opposed in 8% of the Co–Co pairs at 7.16 Å and in 1/3 at 7.85 Å. The real crystal's pattern can be another.", "Spin–orbit coupling is added to the collinear state by second variation. In r²SCAN the spin moments within atomic spheres are Sc1 ±0.34, Sc2 ±0.20, Co ±1.35 μB. The magnetic atoms are taken to be those of Co.", "The spins lie in the plane at right angles to c. Along c they cost 0.0222 meV per magnetic atom more, so K = −0.067 MJ/m³, to within about 0.009 from the k-points and how they are summed.", "In meV per magnetic atom, the energy along a less that along c is made of −0.0239 from spin–orbit coupling in second variation with smearing, +0.0061 from removing the smearing and −0.0045 from the dipolar fields between the atoms (without a sample's shape). Half the change in each element's spin–orbit energy is Sc −0.0088, Co −0.0168, Cd +0.0007. That splits what two elements cause together equally between them, and would add up to the first part if second order were exact.", "Orbital moments are means over a site's atoms, projected on orthogonalised (Löwdin) atomic orbitals, in second variation, and positive where parallel to the atom's spin.", "The dipolar part is summed over the spin density of the run without spin–orbit coupling. It leaves out each atom's field on itself, taking an atom to be all the points that lie nearest to it.", "In its projected form, r²SCAN sees the spin density only along the direction that is being tested, so a tilt of the spins away from that direction has no exchange field.", "The finest k-mesh has 1,568 points. The directions' energies are summed on it by tetrahedra, which have no smearing but converge more slowly with the k-mesh. The density, the spin and orbital moments and the elements' shares have a Gaussian smearing of 0.1 eV. The PAW data and the cutoff, of 561 eV, are the defaults of the DFT code."]}, "run_times": {"this_property": ["r²SCAN single point (12 atoms, 196 k-points, spin-polarised): 72 s on 4 vCPUs (Intel Xeon).", "NumPy and SciPy, dipolar sum over the spin density: 12 s on 4 vCPUs (Intel Xeon).", "r²SCAN single point with force-theorem magnetic anisotropy, continued from the converged state, 2 runs (12 atoms, 196 k-points, spin-polarised): 4.2 min and 15 min (1,568-point k-mesh for the non-self-consistent bands) on 4 vCPUs (Intel Xeon).", "Together these used 82 vCPU-minutes."]}}